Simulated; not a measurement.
{"formula": "Sr2TiNbO6", "space_group": "C2/m", "property": "magnetic ground state among collinear orders", "method": {"name": "r²SCAN+U (U = 1.4 eV on Ti)", "program": "dft", "known_error": "On oxides and halides with a U in our tests, it told rightly whether a magnet has a net moment or is an antiferromagnet in 158 of 184, missed measured ordered moments by 0.3 μB on average, and gave an order to 10 of 11 that really have none. Its competing phases and elements may have used one too. Put on one zero, their energies agreed within 0.13 meV per atom in nine of ten, but about one magnetic run in fifty ended in another state."}, "notes": ["The moments are spins alone, and a site's is that within a sphere whose radius is about 0.4 of its atom's shortest bond.", "The polarisation is averaged over about 0.1 eV."], "caution": "Some of these results are doubtful; see the notes after them.", "structure": {"cell": {"a": 9.722, "b": 5.615, "c": 5.631, "beta": 125.38}, "sites": [["Sr", "4i", 0.2501, 0, 0.7513], ["Ti", "2a", 0, 0, 0], ["Nb", "2d", 0, 0.5, 0.5], ["O", "4i", 0.2485, 0, 0.2842], ["O", "8j", 0.0182, 0.2485, 0.7698]], "relaxed_in": "r²SCAN+U (U = 1.4 eV on Ti)", "starting_structure": "a calculated one from the Alexandria database"}, "values": {"magnetic_order": "ferromagnetic", "kind_of_order_is_decided_in_this_method": false, "net_moment_μB_per_formula_unit": 0.47, "magnetisation_T": 0.044, "site_moments_μB": {"Ti": 0.19, "Nb": 0.11}, "spin_polarisation_at_fermi_level_percent": 9, "list_of_orders": [{"order": "parallel spins", "energy_meV_per_magnetic_atom": -1.0}, {"order": "no moments", "energy_meV_per_magnetic_atom": 0}]}, "ground_state": {"method": "r²SCAN+U", "program": "dft", "energy_above_hull_meV_per_atom": 0}, "notes_on_the_results": {"notes": ["By their coarse meshes of k-points, the list's energies can be several meV off.", "The magnetic order is undecided, since the lowest states are too close to rank with confidence. One of them has no moments, and the values are for another. The pairs that O bridges at over 140° are Nb–O–Ti at 3.97 Å (168 to 172°).", "This is the lowest state found from ten collinear starts. The list's distances and energies, per Ti or Nb atom, are from rougher runs with fewer k-points, on the structure relaxed from parallel spins. With the full k-points, and relaxed only where that promised a gain, the best other state lies 2.8 meV per Ti or Nb atom higher.", "The electrons with a U may settle in several states, and this is the lowest that a search found in this cell.", "The crystal comes out as a metal with its U, which suits insulators: a U favours moments, and an order of charges or orbitals that would open a gap can be missed."]}}